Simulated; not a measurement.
{"what": "Modifying a surface, as before an etch: added HCl, on bare MgO(100)", "coverage": "4 HCl molecules in the cell, which is 2.8 per nm², or 1/4 for each (1×1) cell of the unreconstructed face", "series": "The coverage changes, through 1, 4, 8, 12 and 16 in the cell.", "method": "Plane-wave PAW DFT in our DFT code, with a smooth cutoff centred on 570 eV, a Γ-centred 2×2 mesh, a dipole correction, and Gaussian smearing of 0.02 eV, extrapolated to zero. Slabs and gases were relaxed in r²SCAN+rVV10. RPBE, rev-vdW-DF2 and HSE06 are single points on the r²SCAN+rVV10 structures and lattice, and of those only rev-vdW-DF2 has dispersion. The cell keeps the untreated lattice, so a modified layer can be strained. Energies have no zero-point, thermal or spin–orbit terms, and none is a barrier. Each slab's energy had a search for lower electronic states, spin-polarised ones included (a lighter one in HSE06). Each gas is the lowest of a few shapes, in each functional's own lowest spin, which needn't be the measured ground state.", "starting_surface": "Mg₄₈O₄₈, over 140.8 Å². The slab was cut from the bulk crystal, with 3 planes, of which the lowest is held. Its back is bare and relaxed.", "search": "Basin hopping with short anneals, on the learned potentials PET-MAD-XS and PET-MAD-S (1.6), which have no spin, tried 13,016 structures, with the added atoms on the surface, in its bonds and beneath it. From the lowest, 200 more were tried on another learned potential. The lowest structures with other added elements were also tried here, first on a learned potential. The surface's own atoms could move, but none was added or lost. A structure didn't count if a molecule had come off (but for a hydride that hydrogen bonds hold), if two like added atoms had bonded, if one lay among the held atoms, or if it stood over 6 Å above the starting top. DFT calculated 19 of them and relaxed 15, with PET-MAD-S choosing the optimiser's steps. The lowest in this cell needn't be the real surface's form, nor one that it can reach.", "known_errors": "This surface's values haven't been checked against measurements. On elemental metals, r²SCAN+rVV10 overbound 14 measured adatoms by a mean 12% of their bonds (0.41 eV), and RPBE erred by 5%. Against nine measured enthalpies of reactions among main-group gases, the bare electronic energies were off by a mean 2% (0.16 eV) in r²SCAN+rVV10, 8% in RPBE, 5% in rev-vdW-DF2 and 2% in HSE06. Against four of tungsten's fluorides, which also lack spin–orbit coupling, r²SCAN+rVV10 overbound by a mean 7% (0.9 eV). Removal energies haven't been checked against measurements, and aren't etch rates. They can jump by several eV between coverages, with how well the hole heals. Of about 1,600 whose remaining atoms another calculation also reached, a fifth were over 10% lower with the rest in its lowest known form. RPBE's removal energies can be far below the others'. In one test each on Si, TiN and HfO₂, relaxing the slabs in RPBE at its own volume raised them by 1, 5 and 19% (up to 0.65 eV), which closed under a fifth of that difference. A second search, twice as hard and from another seed, ended over 0.05 eV a cell above or below the first in 3 of 78 plain overlayers, and in 33 of 76 rebuilt layers. Those 33 differed by a median 3% of the mean reaction energy (0.04 eV), and four by over 10%. On the same structures and one k-point, VASP differed from our DFT code by a mean 0.7% in both 173 reaction energies (0.01 eV) and 100 removal energies (0.03 eV). Lower structures can still have been missed. A rebuilt layer's shift of levels depends on the structure that its search ended in, which all the methods share. In 76 such layers a second search moved it by a mean 22% (0.24 eV) in r²SCAN+rVV10, and by up to 2 eV, with a change of sign. It moved 78 plain overlayers' shifts by a mean 4%, and seven of those by 0.05 to 0.5 eV.", "lowest_structure_in_r²SCAN+rVV10": "Back bonds broken in the cell: 5. Added atoms that lie beneath a neighbour, other than H on N, O or a halogen: 0. Atoms other than H, N, O, S and halogens that lie over 1.2 Å from the starting places that they best match: 1 Mg (up to 5.0 Å; 1 lifted by over 1.5 Å, and at most 2.3). Still whole: 0 of the 4 HCl. New bonds among the surface's own atoms: 1 Mg–O.", "reaction_energies_eV (negative is downhill)": [{"reaction": "HCl(g) → HCl(surface, split or whole)", "mean_from_the_starting_surface": {"r²SCAN+rVV10": -1.44, "RPBE": -0.88, "rev-vdW-DF2": -1.23, "HSE06": -1.26}, "methods_on_its_sign": "they agree", "mean_from_1_to_4_in_the_cell": {"r²SCAN+rVV10": -1.47, "RPBE": -0.9, "rev-vdW-DF2": -1.26, "HSE06": -1.28}}], "taking_off_an_atom": {"about": "The energy to take one atom of the surface into the gas, alone or with ligands from within 5 Å. PET-MAD-S ranked up to 12 unlike atoms that have enough within that reach, mostly with only their own and the nearest others, and DFT relaxed what the easiest of those left behind. That had no further search, so each value is an upper bound on its reaction's energy in this cell. A lone atom was taken from a modified site. Bonds and moves are net changes, since a like atom can drop into the hole. Only these products were tried.", "from_this_surface": [{"leaves_as": "MgCl₂(g)", "its_unpaired_electrons_in_r²SCAN+rVV10": 0, "energy_eV": {"r²SCAN+rVV10": 2.81, "RPBE": 1.57, "rev-vdW-DF2": 2.44, "HSE06": 2.18}, "methods_on_the_sign": "they agree", "bonds_cut": {"Mg–O": 1, "Mg–Cl": 3}, "its_ligands": "It had 2 of its 2 ligands already.", "atoms_tried": 9, "largest_move_of_the_rest_Å": 0.27}, {"leaves_as": "H₂O(g)", "its_unpaired_electrons_in_r²SCAN+rVV10": 0, "energy_eV": {"r²SCAN+rVV10": 1.85, "RPBE": 1.16, "rev-vdW-DF2": 1.65, "HSE06": 1.58}, "methods_on_the_sign": "they agree", "bonds_cut": {"Mg–O": 4, "O–H": 1}, "net_bonds_gained_by_the_rest": {"Mg–Cl": 2}, "its_ligands": "It had 1 of its 2 ligands, and took 1 from other atoms.", "atoms_tried": 11, "largest_move_of_the_rest_Å": 2.02}]}, "the_modified_layer": {"about": "All in r²SCAN+rVV10, as means over each group. For the surface's own atoms, two numbers are the values before and after the modification. Bonds are judged by distance. A back bond joins two of the starting surface's atoms, other than H and terminal groups, and counts as broken once it's 25% longer or another atom has gone into it. ICOHP (more negative for a stronger covalent bond, and not a bond energy) and the bond order ICOBI come from our DFT code's own, still provisional projection, and compare only between bonds of the same elements. Bader's charges are left out where their basins are in doubt. Löwdin's depend on the projection, and show only trends. An H on an anion can lie near enough to Mg to count as bonded to it, here and in the removals, which is only a contact.", "added_atoms": [{"atoms": "3 Cl, bonded to 2 Mg", "height_over_those_Å": 1.42, "Bader_charge_e": -0.86, "Löwdin_charge_e": -0.68, "Cl–Mg": {"length_Å": 2.439, "range_Å": [2.28, 2.58], "ICOHP_eV": -1.4, "ICOBI": 0.18}}, {"atoms": "1 Cl, bonded to 1 Mg", "height_over_those_Å": 2.23, "Bader_charge_e": -0.79, "Löwdin_charge_e": -0.61, "Cl–Mg": {"length_Å": 2.488, "ICOHP_eV": -1.15, "ICOBI": 0.16}}, {"atoms": "4 H, bonded to 1 O", "height_over_those_Å": 0.82, "Bader_charge_e": 0.59, "Löwdin_charge_e": 0.35, "H–O": {"length_Å": 0.976, "ICOHP_eV": -9.36, "ICOBI": 0.75}}], "lowest_and_highest_added_atom_over_the_starting_top_Å": [0.8, 2.68], "mean_distance_to_the_nearest_like_added_atom_Å": {"H": 2.38, "Cl": 3.69}, "the_surface's_atoms": [{"atoms": "4 Mg, bonded to 1 Cl of the added atoms", "rise_Å": 0.13, "Bader_charge_e": [1.74, 1.75], "change_of_Löwdin_charge_e": -0.02, "back_bonds_an_atom": {"before": 5.0, "kept": 5.0}, "kept_back_bonds": {"to": "O", "length_Å": [2.095, 2.143], "ICOHP_eV": [-1.37, -1.25], "ICOBI": [0.161, 0.137]}}, {"atoms": "1 lifted Mg, bonded to 3 Cl of the added atoms", "rise_Å": 2.32, "Bader_charge_e": [1.74, 1.71], "change_of_Löwdin_charge_e": -0.04, "back_bonds_an_atom": {"before": 5.0, "kept": 0.0, "broken": 5.0, "new": {"O": 1.0}}}, {"atoms": "4 O, bonded to 1 H of the added atoms", "rise_Å": 0.03, "Bader_charge_e": [-1.74, -1.52], "change_of_Löwdin_charge_e": 0.31, "back_bonds_an_atom": {"before": 5.0, "kept": 4.0, "broken": 1.0}, "kept_back_bonds": {"to": "Mg", "length_Å": [2.104, 2.15], "ICOHP_eV": [-1.45, -1.14], "ICOBI": [0.171, 0.118]}}], "broken_back_bonds_in_the_cell": 5}, "levels_eV": {"about": "The edges are the highest filled and lowest empty levels on the mesh, from the vacuum over the top face. The whole slab's are often states of its untreated back, so the upper half's take only levels with a third or more of their weight above about the starting slab's middle, and can jump by 1 eV or more as a level crosses that share. They are a thin slab's, which may be surface states, and aren't the bulk's ionisation energy or electron affinity.", "edges": {"r²SCAN+rVV10": {"before": {"whole_slab": [-5.46, -1.36], "upper_half": [-5.46, -1.36]}, "after": {"whole_slab": [-7.11, -2.86], "upper_half": [-7.13, -2.18]}}, "HSE06": {"before": {"whole_slab": [-6.11, -1.23], "upper_half": [-6.11, -1.23]}, "after": {"whole_slab": [-7.85, -2.8], "upper_half": [-7.85, -2.06]}}}, "rise_of_the_vacuum_level_over_the_held_atoms'_potential": {"r²SCAN+rVV10": 1.62, "RPBE": 1.62, "rev-vdW-DF2": 1.54, "HSE06": 1.7}}, "other_structures": {"others_that_r²SCAN+rVV10_relaxed_to_within_0.01_to_0.2_eV_a_cell": 8, "some_with_other_sites_or_bonds (which needn't be the next lowest)": [{"r²SCAN+rVV10_energy_above_this_one_eV_a_cell": 0.28, "added_atoms": "4 H bonded to 1 O; 2 Cl bonded to 1 Mg; 2 Cl bonded to 2 Mg. Broken bonds of the surface's own: 4."}, {"r²SCAN+rVV10_energy_above_this_one_eV_a_cell": 1.04, "added_atoms": "4 Cl bonded to 1 Mg; 4 H bonded to 1 O. Broken bonds of the surface's own: 0."}]}, "structure": {"about": "Relaxed in r²SCAN+rVV10, in Cartesian Å, and without its 32 deepest atoms.", "cell": [[11.866, 0.0, 0.0], [0.0, 11.866, 0.0], [0.0, 0.0, 24.0]], "added": ["Cl 6.12 0.15 8.92", "Cl 3.27 3.38 8.91", "Cl 2.39 11.71 8.70", "Cl 9.83 11.85 8.58", "H 1.24 1.19 7.13", "H 10.50 10.67 7.09", "H 10.51 1.18 7.08", "H 1.19 10.68 7.04"], "others": ["Mg 4.22 1.33 8.52", "O 4.42 1.48 6.47", "Mg 5.95 11.81 6.37", "Mg 2.98 3.11 6.36", "Mg 8.72 0.00 6.35", "O 1.51 1.63 6.31", "O 10.34 1.69 6.26", "O 1.50 10.21 6.25", "O 10.35 10.16 6.25", "Mg 3.04 11.78 6.23", "O 4.45 7.39 6.22", "O 7.39 7.39 6.22", "O 1.48 7.39 6.22", "O 7.39 4.47 6.22", "O 10.35 4.48 6.21", "O 10.36 7.37 6.21", "Mg 3.02 8.81 6.21", "O 7.40 10.33 6.21", "Mg 5.92 8.88 6.21", "Mg 8.82 8.81 6.20", "O 4.44 10.33 6.20", "Mg 8.82 3.04 6.20", "Mg 2.96 5.93 6.20", "Mg 5.94 3.00 6.20", "O 1.45 4.49 6.20", "O 7.39 1.52 6.20", "Mg 5.92 5.93 6.19", "Mg 8.88 5.93 6.19", "Mg 11.84 5.93 6.18", "Mg 11.84 3.10 6.17", "O 4.47 4.48 6.16", "Mg 11.84 8.75 6.15", "O 2.94 0.00 4.19", "O 8.90 11.86 4.19", "O 2.94 2.93 4.17", "O 5.90 0.00 4.15", "Mg 10.40 10.42 4.14", "Mg 10.40 1.43 4.14", "Mg 1.42 1.45 4.14", "Mg 7.40 1.47 4.14", "Mg 7.40 10.38 4.14", "O 11.85 2.96 4.13", "O 2.93 8.90 4.13", "Mg 4.45 10.37 4.13", "Mg 4.43 1.48 4.13", "O 8.89 8.89 4.13", "O 11.85 8.89 4.13", "O 5.90 2.95 4.13", "O 8.89 2.96 4.12", "Mg 4.43 4.44 4.11", "Mg 1.48 4.44 4.11", "O 5.92 8.88 4.11", "Mg 1.42 10.41 4.11", "Mg 4.44 7.40 4.11", "O 2.95 5.93 4.10", "O 8.87 5.93 4.10", "Mg 7.39 7.41 4.10", "Mg 7.39 4.45 4.10", "O 11.85 5.93 4.10", "Mg 10.35 4.45 4.10", "Mg 1.48 7.40 4.10", "O 5.92 5.93 4.10", "Mg 10.35 7.40 4.10", "O 11.85 11.86 4.05"]}, "run_times": ["r²SCAN+rVV10 relaxation of the starting surface in our DFT code, with other functionals' single points (96 atoms): 592 s on 16 vCPUs (AMD EPYC).", "r²SCAN+rVV10 relaxations of a gas in our DFT code, with other functionals' single points, 3 runs (2 to 3 atoms): 291 to 998 s each on 8 vCPUs (AMD EPYC, Intel Xeon).", "relaxations with the treatment undone, on the learned potential PET-MAD-S (1.6): 15 s on 16 vCPUs (Intel Xeon 6975P-C).", "HSE06 single points in our DFT code, from r²SCAN+rVV10's states, 2 runs (96 to 104 atoms): 1,001 to 1,828 s each on 32 vCPUs (AMD EPYC 9755, Intel Xeon).", "basin hopping on the learned potentials PET-MAD-XS and PET-MAD-S (1.6), 2 runs (104 atoms): 1,459 to 2,509 s each on 16 vCPUs (AMD EPYC, Intel Xeon).", "random changes to structures, with no calculation: 7 s on 4 vCPUs (AMD EPYC).", "relaxations with a learned potential, and not DFT, 2 runs (104 atoms): 2 to 25 s each on one shared H100.", "r²SCAN+rVV10 relaxations of a coverage's candidates in our DFT code, with other functionals' single points (104 atoms): 3,714 s on 16 vCPUs (AMD EPYC 9755).", "r²SCAN+rVV10 relaxations of the surfaces that products leave behind, in our DFT code, with other functionals' single points (101 atoms): 1,826 s on 16 vCPUs (Intel Xeon)."]}